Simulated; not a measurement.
{"formula": "Cu2ZnSnS4", "space_group": "I-42m", "property": "pair of antisites", "of": {"defect": "Cu and Zn on each other's sites", "charge": 0}, "method": {"name": "r²SCAN supercell, relaxed in a fixed cell", "program": "dft", "known_error": "It wasn't checked against measurement; in seven tests a larger cell changed it by up to 0.34 eV, and may change it by more where the two atoms aren't neighbours or leave their sites."}, "notes": ["Two nearby atoms of unlike elements, from among Cu, Sn and Zn, were exchanged in a supercell of 64 atoms that repeats every 10.8 Å, and all atoms were relaxed in the fixed cell.", "Only the neutral defect was calculated, though in a crystal with a gap a charged one may cost less.", "The values leave out spin–orbit coupling.", "The remaining notes are on the crystal's structure and ground state.", "r²SCAN puts Cu's and Ag's filled d levels too high, so such a compound's gap is typically 0.6 to 1.1 eV too narrow, and can close."], "structure": {"cell": {"a": 5.404, "c": 10.855}, "sites": [["Cu", "4d", 0, 0.5, 0.25], ["Zn", "2a", 0, 0, 0], ["Sn", "2b", 0, 0, 0.5], ["S", "8i", 0.2424, 0.2424, 0.1328]], "relaxed_in": "r²SCAN", "starting_structure": "a calculated one from the Materials Project"}, "values": {"energy_to_exchange_two_nearby_atoms_eV": 0.2}, "ground_state": {"method": "r²SCAN", "program": "dft", "energy_above_hull_meV_per_atom": 5, "magnetic_order": "none"}, "notes_on_the_results": {"notes": ["The cheapest pair is Cu–Zn (3.83 Å), whose exchange takes 0.20 eV.", "The mean distance to the atoms that were nearest to each site goes from 2.30 to 2.34 Å with Zn on Cu's site (4 S) and from 2.35 to 2.30 Å with Cu on Zn's site (4 S).", "The crystal's gap in r²SCAN is 0.33 eV, and the swap leaves no level deep in it, and no free electrons or holes.", "A learned potential (PET-OMat) gave DFT its first guesses, and found no other low minimum by pushing the atoms around this pair, leaving aside any in which it goes back. Also relaxed: Sn–Zn (3.82 Å), 0.81 eV higher. A further pair was relaxed only with that potential, which puts Cu–Sn (3.83 Å) higher, though it can misrank them."]}, "run_times": {"this_property": ["The learned potential PET-OMat, relaxations of a supercell with an antisite pair (64 atoms, 3 defect positions): 27 s on 16 vCPUs (AMD EPYC).", "r²SCAN relaxation in a fixed cell, 3 runs (64 atoms, 16 k-points, 4 steps): 41 to 66 s each on 16 vCPUs (AMD EPYC), summing to 2.9 min.", "r²SCAN single point, 5 runs (64 atoms): from 81 s (16 k-points, spin-polarised) to 1.7 min (32 k-points) on 16 vCPUs (AMD EPYC), summing to 7.8 min.", "r²SCAN single point (8 atoms, 128 k-points): 11 s on 4 vCPUs (AMD EPYC).", "Together these used 3.0 vCPU-hours.", "Its runs, timed or not, include those on the perfect crystal."]}}